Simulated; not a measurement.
{"formula": "SrSn3Sb4", "space_group": "Pnma", "property": "optical response and colour of a metal", "method": {"name": "r²SCAN+rVV10", "program": "dft", "known_error": "In our tests on 21 metals, its reflectance near 633 nm missed the measured one by 4 percentage points in the median, but by 19 to 28 in copper, TiN and AuAl₂, and in an earlier test by 38 in VN."}, "notes": ["The spectrum is that of independent particles, without local fields or spin–orbit coupling. The free electrons' damping isn't calculated, but taken as 0.1 eV. The transitions between bands are smeared by 0.1 eV, and their lifetimes, which would smooth peaks and dips, are left out.", "A reflectance is a flat surface's at normal incidence, and the colour is that of its mirror reflection in daylight. They and ε are means over polarisations. The film is free-standing and has that mean ε, and the sunlight is AM1.5G. The sphere is far smaller than the wavelength, and a value for a range is a mean over photon energy."], "caution": "Some of these results are doubtful; see the notes after them.", "values": {"unscreened_plasma_energy_of_free_electrons_eV": null, "polarisation_of_plasmon_and_onset": "none, as they are those of the mean ε", "lowest_plasmon_eV": null, "interband_onset_eV": null, "reflectance_percent": {"450 nm": 56, "550 nm": 53, "633 nm": 51, "650 nm": 51}, "permittivity_at_633_nm": {"ε1": 24, "ε2": 20}, "interband_ε2": {"0.5 eV": 3.0, "0.75 eV": 4.6, "1 eV": 6.5, "1.25 eV": 9.4, "1.5 eV": 11, "2 eV": 21, "3 eV": 24, "5 eV": 6.8}, "colour_CIELAB": {"L*": 78, "a*": -1, "b*": -3, "C*": 3}, "sunlight_absorbed_by_an_opaque_piece_percent": 51, "daylight_through_a_10_nm_film_percent": 16, "width_of_hyperbolic_range_eV": 0.0, "absorption_of_a_small_sphere_in_water_um2_per_um3": {"400 to 700 nm": 7.3, "700 to 1350 nm": 1.7}, "mean_interband_ε2_from_800_to_2500_nm": 7.1}, "structure": {"cell": {"a": 10.132, "b": 4.374, "c": 23.186}, "sites": [["Sr", "4c", 0.0601, 0.25, 0.1308], ["Sn", "4c", 0.2757, 0.25, 0.2501], ["Sn", "4c", 0.3501, 0.25, 0.0117], ["Sn", "4c", 0.46, 0.25, 0.8494], ["Sb", "4c", 0.0366, 0.25, 0.7675], ["Sb", "4c", 0.0712, 0.25, 0.9716], ["Sb", "4c", 0.203, 0.25, 0.5928], ["Sb", "4c", 0.2086, 0.25, 0.3735]], "relaxed_in": "r²SCAN+rVV10", "starting_structure": "a measured one from the Crystallography Open Database"}, "ground_state": {"method": "r²SCAN+rVV10", "program": "dft", "energy_above_hull_meV_per_atom": 0, "magnetic_order": "none"}, "notes_on_the_results": {"notes": ["In this method it is a semimetal, whose few free carriers depend on how the Fermi level is smeared. Their plasma energy comes out about 0.6 eV (0.6 along a, 0.7 along b and 0.4 along c), which is too rough to count as a value, and the plasmon gets none either.", "Up to 8 eV, the mean ε₂ of the transitions between bands has a local peak of 29 at 2.6 eV. It is already over 1 at 0.3 eV, the lowest energy that is looked at, so no onset is given.", "At 633 nm, depending on the polarisation, it reflects 51% along a, 52% along b and 49% along c, a contrast of 3 points.", "The absorption of a small sphere of it in water has no strong, clear peak between 0.5 and 5 eV, but rises to 70 μm² per μm³ by 5 eV. The sphere's plasmon needs ε₁ near −3.5 and a small ε₂.", "From 2.83 eV to 3.27 eV, ε₁ is negative for one polarisation and positive for another. But to count as hyperbolic it has to be larger in size than ε₂ in both, and no such range is 0.05 eV wide. Within that stretch it comes nearest at 3.09 eV, where ε is −4.5 + 24i along a, −1.3 + 25i along b and 4.2 + 22i along c.", "The remaining notes are on the crystal's structure and ground state.", "The ground state's bands, in r²SCAN+rVV10, touch or overlap only slightly, and that functional can close a real gap."]}, "run_times": {"this_property": ["r²SCAN+rVV10 single point with independent-particle optics (32 atoms, 60 k-points, 293 empty bands, k·p interpolation between the k-points): 3.1 h on 16 vCPUs (AMD EPYC)."]}}